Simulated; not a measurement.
{"material": "3 layers of MoSe₂, stacked as AbA BcB CaC, in a vertical field", "series": ["3 layers of MoSe₂, stacked as AbA BcB CaC: the vertical field changes"], "method": "Plane-wave PAW DFT in VASP, for free-standing layers, in r²SCAN+rVV10, rev-vdW-DF2 and LDA at 380 eV and 12×12 k-points. Each method's structures were relaxed with no field or carriers, and their atoms are held, so only the electrons respond. A uniform field is applied across the layers, with a dipole correction. The stated field is the one in the vacuum, which is D/ε₀, and is positive upward. HSE06 gives single points on the r²SCAN+rVV10 structures, at 350 eV and 9×9 k-points. Levels are generalised Kohn–Sham ones, on the mesh and the lines of symmetry, or for HSE06 on its mesh and at the main method's edges and valleys. There is no spin or spin–orbit coupling. Each layer's type of structure is assumed, and it may never have been made in that form. The FFT grids are set by hand, so that compared runs share them, and VASP warns wherever one is under its accurate size.", "definitions": "A stacking's letters are its planes' sites from the bottom, with capitals for the anions and a space between layers. The potential's step is the electrostatic potential in the vacuum above less that below, and so is positive where the dipole points up. Here the applied field's own drop is taken out, so the step has the layers' own dipole and the induced one. The screened thickness is the step's slope against the field, which for a uniform slab is its thickness times 1 − 1/ε. A gap is null where it wasn't calculated, or where the vacuum's own levels come near the conduction edge. Each list runs over the stated points.", "known_errors": ["The response to a field wasn't checked against measurements. With no field, r²SCAN+rVV10's steps are 10% off measured ones in bilayers and 20% in thicker stacks, for BN and dichalcogenides. It puts MoS₂'s above those of WS₂, MoSe₂ and WSe₂, where the one study of all four puts it lowest.", "With the atoms held, the lattice's own response is missing.", "Band edges and gaps weren't checked against measurements. These methods' gaps, HSE06's included, are usually under a free layer's quasiparticle gap."], "fields_V_per_nm": [-2, -1, -0.4, 0, 0.4, 1, 2], "stack": {"potential's_step_mV": {"r²SCAN+rVV10": [-3446.0, -1771.9, -767.8, -98.4, 571.1, 1575.1, 3246.9], "rev-vdW-DF2": [-3529.3, -1818.7, -792.8, -108.9, 575.1, 1600.8, 3296.7], "LDA": [-3524.1, -1831.7, -816.1, -138.9, 538.2, 1553.8, 3246.5], "HSE06": [-3413.2, null, null, -94.5, null, null, 3223.8]}, "screened_thickness_A": {"r²SCAN+rVV10": 16.73, "rev-vdW-DF2": 17.06, "LDA": 16.93, "HSE06": 16.59}, "gap_eV": {"r²SCAN+rVV10": [1.102, 1.202, 1.207, 1.199, 1.181, 1.106, 0.967], "rev-vdW-DF2": [0.988, 1.018, 1.018, 1.01, 0.995, 0.964, 0.881], "LDA": [0.926, 0.939, 0.933, 0.924, 0.911, 0.884, 0.822], "HSE06": [1.476, null, null, 1.622, null, null, 1.35]}}, "r²SCAN+rVV10_structure_of_the_stack": {"cell_A": [[2.8598, -1.6511, 0.0], [2.8598, 1.6511, 0.0], [0.0, 0.0, 31.0]], "fractional_positions": {"Se": "0.0000 0.0000 0.2345; 0.0000 0.0000 0.3416; 0.3333 0.3333 0.4464; 0.3333 0.3333 0.5536; 0.6667 0.6667 0.6584; 0.6667 0.6667 0.7655", "Mo": "0.3333 0.3333 0.2880; 0.6667 0.6667 0.5000; 0.0000 0.0000 0.7120"}}, "run_times": ["r²SCAN+rVV10 relaxation in VASP, 2 runs (3 atoms): 43 to 107 s each on 8 vCPUs (AMD EPYC).", "r²SCAN+rVV10 relaxation in VASP (9 atoms): 284 s on 16 vCPUs (Intel Xeon).", "r²SCAN+rVV10 single point and bands in a field in VASP, 6 runs (9 atoms): 197 to 867 s each on 16 vCPUs (AMD EPYC, Intel Xeon).", "r²SCAN+rVV10 single point and bands in VASP (9 atoms): 229 s on 16 vCPUs (AMD EPYC).", "rev-vdW-DF2 relaxation in VASP, 2 runs (3 to 9 atoms): 89 to 247 s each on 8 vCPUs (AMD EPYC).", "rev-vdW-DF2 single point and bands in a field in VASP, 6 runs (9 atoms): 107 to 518 s each on 16 vCPUs (AMD EPYC, Intel Xeon).", "rev-vdW-DF2 single point and bands in VASP (9 atoms): 129 s on 16 vCPUs (AMD EPYC).", "LDA relaxation in VASP, 2 runs (3 to 9 atoms): 33 to 134 s each on 8 vCPUs (AMD EPYC, Intel Xeon).", "LDA single point and bands in a field in VASP, 6 runs (9 atoms): 89 to 231 s each on 16 vCPUs (AMD EPYC, Intel Xeon).", "LDA single point and bands in VASP (9 atoms): 83 s on 16 vCPUs (Intel Xeon).", "HSE06-D3(BJ) single point in VASP, 3 runs (9 atoms): 1,851 to 2,715 s each on 32 vCPUs (AMD EPYC, Intel Xeon)."]}